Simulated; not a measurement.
{"formula": "PrZr3F15", "space_group": "R3m", "property": "Bader charges", "method": {"name": "r²SCAN, with Bader's analysis of the density", "program": "our DFT code", "known_error": "In our tests on ten compounds of lanthanides with 4f in the core, our DFT code's charge on the lanthanide was 0.03 to 0.08 e higher than VASP's, and no other element's differed by more."}, "notes": ["A Bader charge is not an oxidation state: in a salt it's usually smaller, and in an alloy it also counts how the atoms share the space.", "Our own script averages the atoms' charges, and gives any maximum of the density on a bond between two like atoms of a non-metal or metalloid to those atoms.", "The remaining notes are on the crystal's structure and ground state.", "Pr is calculated as trivalent, with its 4f electrons held in the core, so their moment and levels are left out. Its PAW file is pslibrary's, regenerated with an added f projector that was set by agreement with VASP.", "Pr's filled 4f level can really lie above the anions' bands, and narrow the gap greatly.", "The gap in r²SCAN is usually too narrow, unless a real 4f level lies inside it."], "structure": {"cell": {"a": 12.355, "c": 6.183}, "sites": [["Pr", "3a", 0, 0, 0.0016], ["Zr", "9b", 0.1439, 0.8561, 0.496], ["F", "9b", 0.0741, 0.9259, 0.2868], ["F", "9b", 0.0794, 0.9206, 0.7359], ["F", "9b", 0.2197, 0.7803, 0.6797], ["F", "18c", 0.0803, 0.3748, 0.2725]], "relaxed_in": "r²SCAN", "starting_structure": "a measured one from the Crystallography Open Database"}, "values": {"mean_charges_e": {"Pr": 2.49, "Zr": 2.92, "F": -0.75}, "mean_basin_volumes_Å3": {"Pr": 15.2, "Zr": 9.7, "F": 14.7}}, "ground_state": {"method": "r²SCAN", "program": "our DFT code", "energy_above_hull_meV_per_atom": 16, "magnetic_order_without_4f_moments": "none"}, "notes_on_the_results": {"notes": ["The basins leave out 3% of the cell, where the density is under 0.001 electrons per bohr³."]}, "run_times": {"this_property": ["Our DFT code, r²SCAN single point with Bader charges (19 atoms, 135 k-points): 33 s on 4 vCPUs (AMD EPYC)."]}}